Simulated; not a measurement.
{"formula": "SrAl2Se4", "space_group": "Cccm", "property": "point defect", "of": {"defect": "Li on Sr's site"}, "method": {"name": "HSE06 supercell at one k-point, with the atoms held where r²SCAN+rVV10 left them after a search in PBEsol, and corrected for its size", "program": "VASP 6.6.1, with our DFT code for the band gap and the permittivities, and pydefect 0.10.1 for the correction", "known_error": "Only two deep acceptors' levels were checked, which were 0.06 and 0.13 eV deeper than measured; it binds localised holes less deeply than our study in r²SCAN, by up to 2 eV in the widest gaps."}, "notes": ["Charges from +1 to −1 were calculated, in a supercell of 56 atoms whose images lie 12.4 Å apart. There, at one mean-value k-point, away from Γ, VASP relaxed ten defect structures with PBEsol, and then, with r²SCAN+rVV10, the best at each charge that the defect held. A relaxation stops, often at its first step in the second functional, once it is predicted to gain under 4 meV more in the first or 8 meV in the second, and that gain is counted. One that runs out of steps may have up to 50 meV left. The size correction (after Kumagai and Oba) uses a static permittivity of 7.9 to 9.6 by axis.", "Only the nearest neighbours are listed, so longer bonds may be left out.", "The remaining notes are on the crystal's structure and ground state.", "The gap in r²SCAN+rVV10 is typically 20 to 30% too narrow, by our tests."], "caution": "Some of these results are doubtful; see the notes after them.", "structure": {"cell": {"a": 6.204, "b": 10.927, "c": 10.959}, "sites": [["Sr", "4a", 0, 0, 0.25], ["Al", "8l", 0.001, 0.2591, 0], ["Se", "8k", 0.25, 0.25, 0.1672], ["Se", "8l", 0.2365, 0.9167, 0]], "relaxed_in": "r²SCAN+rVV10", "starting_structure": "a calculated one from the Materials Project"}, "values": {"host_band_gap_eV": 4.1, "stable_charges": [0, -1], "further_charges_may_be_stable": true, "transition_levels": [{"charges": "0/-1", "above_valence_band_eV": null, "below_conduction_band_eV": null}]}, "ground_state": {"method": "r²SCAN+rVV10", "program": "our DFT code", "energy_above_hull_meV_per_atom": 0, "magnetic_order": "none"}, "notes_on_the_results": {"notes": ["VASP then ran HSE06 on three of the defect's structures and on the perfect cell, with the atoms held. Those are the states that were stable in r²SCAN or might become so, and the hybrid hasn't tested any other charge. The valence-band top is the perfect cell's highest level, moved by r²SCAN's step from its k-point to the true top, and the gap of 4.1 eV is HSE06's by our DFT code.", "As the Fermi level rises through the gap, the defect's charge goes from 0 to −1. (0/−1) isn't settled: at a charge of 0, the study in r²SCAN, with self-interaction taken out, traps its hole, and the hybrid binds it less than that study does, and by under 0.6 eV if at all, on a structure from that study. It isn't known whether the defect can turn positive.", "Counting from the valence-band top, the study from r²SCAN+rVV10's energies, in the same gap, has (0/−1) at 0.61 eV. That study's energy at a charge of 0 isn't plain r²SCAN's, whose self-interaction tends to spread a carrier. The trapped hole's energy is taken from its orbital, as calculated in the same structure without that carrier.", "At a charge of −1, it has 4 Se at 2.81 to 2.91 Å and 4 Al at 3.96 to 4.03 Å, where Sr had 8 Se at 3.24 to 3.27 Å and 4 Al at 3.94 Å (of which 4 Se are now 3.77 to 3.90 Å away), and lies 1.0 Å off the site.", "With self-interaction taken out, the study in r²SCAN traps a hole 0.61 eV from the valence-band top, at a charge of 0. Methods can differ by half an eV or more on such a carrier, even on one structure.", "These further numbers aren't settled. A state at a charge of 0 isn't counted, since a carrier is bound less than in r²SCAN with its self-interaction taken out. If it is counted, then by HSE06's own states, at 0 and −1, (0/−1) lies 0.23 eV above the valence-band top. The energy of so spread a hole depends on the cell. At its one k-point, the perfect crystal's highest filled level lies 0.21 eV below the valence-band top, and the hole gains up to 0.09 eV by exchange with itself.", "No starting structure put a second hole into the first one's distortion, so a state with two may lie lower than any here, which would deepen its level or add one.", "HSE06 often makes so wide a gap too narrow, by a few tenths of an eV or, in the widest, by over 2 eV, so levels may lie further from one edge or both than is given, and one just inside the true gap may be missed."]}, "run_times": {"this_property": ["Our DFT code, r²SCAN single point, 2 runs (14 atoms): 10 s (32 k-points) and 17 s (108 k-points) on 4 vCPUs (AMD EPYC).", "Our DFT code, r²SCAN single point with band energies (14 atoms, 32 k-points, bands at 57 k-points): 11 s on 16 vCPUs (AMD EPYC).", "Our DFT code, r²SCAN single point with band energies (14 atoms, 32 k-points, bands at 26 k-points): 15 s on 4 vCPUs (AMD EPYC).", "Our DFT code, HSE06 single point with band energies (14 atoms, 18 k-points, bands at 5 k-points): 47 s on 16 vCPUs (AMD EPYC).", "Our DFT code, r²SCAN single point with band energies (14 atoms, 75 k-points, bands at 4 k-points): 9 s on 4 vCPUs (AMD EPYC).", "Our DFT code, r²SCAN DFPT Γ-point phonons, permittivity and Born charges with their ground state (14 atoms, 32 k-points, further k-points of its own for the field's response): 22 s on 16 vCPUs (AMD EPYC).", "pydefect, finite-size charge corrections, 20 runs: 2 to 3 s each on 4 vCPUs (AMD EPYC), summing to 46 s.", "Its runs, timed or not, include those on the perfect crystal, and the semilocal search for the defect's structures."]}}